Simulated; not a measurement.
{"formula": "Fe2Pd3Pt3", "space_group": "Pmmm", "property": "orbital make-up of the electronic states", "method": {"name": "r²SCAN, with Löwdin's projections of the states", "program": "our DFT code", "known_error": "In our tests on 61 crystals, our DFT code and VASP agreed within 0.05 eV on a centre and 1 point on a share nine times in ten, but another choice of orbitals often changes a share by 10 to 60% of itself, and typically moves a centre by 0.1 eV, or by 0.3 for an early metal's d and 0.7 for a metal's p."}, "notes": ["Our DFT code projects the states on free atoms' orbitals, made orthogonal by Löwdin's method, and our own script averages over energy, so counts and shares are approximate.", "A shell's centre is the mean energy of the middle 80% of its filled states, over all its element's atoms, and its marks are the means around their 10% and 90% points. Its count includes its share of the bonds, so a formally empty shell has one too.", "Energies are from the Fermi level, and states are counted down to −12 eV. A shell may have gaps between its marks, so its centre is a mean and needn't be a level. Weight in a distant band can pull a mark far out, and the centre too.", "Densities of states are of both spins, and are converged to about 5%, except beside narrow peaks and in dips. Those at the Fermi level are averaged over about 0.1 eV, so beside a steep edge they take in its tail.", "The rest of the states lies in shells that aren't named, such as most elements' outer s, or in no orbital, as between the atoms. Most metals' empty p shells aren't projected on, so their neighbours' counts and shares take in part of that weight.", "These states are calculated without spin–orbit coupling, which would split Pt 5d.", "The remaining notes are on the crystal's structure and ground state.", "r²SCAN puts the magnetic metals Cr, Fe and Co too low in energy beside many of their compounds, so one that has been made can seem unstable, most of all where that element is among its competing phases.", "r²SCAN can give a metal moments that are too large, or that the real one lacks, and can choose the wrong order."], "caution": "The crystal's structure or ground state is in some doubt; see the notes after the results.", "values": {"filled_shells": {"Fe 3d": {"electrons_per_atom": 6.3, "centre_eV": -4.18, "lower_mark_eV": -5.9, "upper_mark_eV": -1.4}, "Pd 4d": {"electrons_per_atom": 9.3, "centre_eV": -3.23, "lower_mark_eV": -5.6, "upper_mark_eV": -1.1}, "Pt 5d": {"electrons_per_atom": 9.0, "centre_eV": -3.45, "lower_mark_eV": -5.8, "upper_mark_eV": -1.1}}, "states_at_the_fermi_level_per_eV_per_atom": 0.62, "mean_states_per_eV_per_atom_in_ranges_from_the_fermi_level": {"−1.5 to 0 eV": 0.89, "−0.3 to 0 eV": 0.62, "0 to 0.3 eV": 0.72, "0 to 1.5 eV": 0.91}, "shares_at_the_fermi_level_percent": {"Pt 5d": 32, "Pd 4d": 32, "Fe 3d": 22, "the rest": 13}, "states_at_the_fermi_level_per_eV_per_atom_of_its_element": {"Fe 3d": 0.55, "Pd 4d": 0.53, "Pt 5d": 0.54}}, "structure": {"cell": {"a": 3.866, "b": 3.905, "c": 7.706}, "sites": [["Fe", "2q", 0, 0, 0.2502], ["Pd", "1e", 0, 0.5, 0], ["Pd", "2t", 0.5, 0.5, 0.249], ["Pt", "1b", 0.5, 0, 0], ["Pt", "1d", 0.5, 0, 0.5], ["Pt", "1g", 0, 0.5, 0.5]], "relaxed_in": "r²SCAN", "starting_structure": "a calculated one from the Alexandria database"}, "ground_state": {"method": "r²SCAN", "program": "our DFT code", "energy_above_hull_meV_per_atom": 5, "magnetic_order": "ferromagnetic", "kind_of_order_is_decided_in_this_method": false}, "notes_on_the_results": {"notes": ["Within 1.5 eV of the Fermi level the density of states, per eV and atom and averaged over about 0.1 eV, is highest (1.41) at the lower end of that range. Within 1.5 eV of the Fermi level it is lowest (0.31) at the upper end of that range.", "The remaining notes are on the crystal's structure and ground state.", "The magnetic order is undecided, since the lowest states are too close to rank with confidence."]}, "run_times": {"this_property": ["Our DFT code, r²SCAN single point with density of states (8 atoms, 405 k-points, 2,601-point k-mesh for the density of states, spin-polarised): 77 s on 16 vCPUs (Intel Xeon)."]}}